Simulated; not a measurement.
{"formula": "CsCo2Cl7", "space_group": "P2_1/m", "property": "magnetic ordering temperature, exchange couplings and magnons", "method": {"name": "r²SCAN+U+rVV10 (U = 2.3 eV on Co) fit to collinear orders' energies, with a classical Monte Carlo", "program": "The DFT code and UppASD 6.0.2", "known_error": "On oxides and fluorides with a U it was mostly too low, and came within a quarter of the measured ordering temperature for 7 of 9 in our first test but only 1 of 11 in a second, where it gave 0.1 to 2 times the measured one, and it was far too high for a ferromagnetic iodide."}, "notes": ["The couplings are from the energies of collinear orders, with the relaxed crystal held. 17 runs were made, in cells of up to 40 atoms. The k-meshes have 12 to 24 points.", "The Curie–Weiss temperature is much rougher than an ordering temperature, and can have the wrong sign where couplings compete.", "With the same couplings, quantum spins S would have mean-field and Curie–Weiss temperatures (S + 1)/S times as large as these classical ones.", "With a U the couplings and magnons may still be too strong. Classical spins order too low, which can hide that in the temperature.", "The remaining notes are on the crystal's structure and ground state.", "In our tests on five chlorides and bromides, the gap in r²SCAN with a U was up to 1.5 eV too narrow.", "r²SCAN+U+rVV10 can choose the wrong magnetic order, or give one to a crystal that really has none."], "caution": "Some of these results are doubtful; see the notes after them.", "values": {"neel_temperature_K": null}, "structure": {"cell": {"a": 6.195, "b": 11.429, "c": 7.077, "beta": 91.45}, "sites": [["Cs", "2e", 0.0624, 0.25, 0.3593], ["Co", "4f", 0.4061, 0.1107, 0.8543], ["Cl", "2e", 0.1098, 0.25, 0.863], ["Cl", "2e", 0.5658, 0.25, 0.6402], ["Cl", "2e", 0.5518, 0.25, 0.089], ["Cl", "4f", 0.2572, 0.0057, 0.6282], ["Cl", "4f", 0.2706, 0.502, 0.1075]], "relaxed_in": "r²SCAN+U+rVV10 (U = 2.3 eV on Co)", "starting_structure": "a calculated one from the Open Quantum Materials Database"}, "ground_state": {"method": "r²SCAN+U+rVV10", "program": "dft", "energy_above_hull_meV_per_atom": 86, "magnetic_order": "antiferromagnetic"}, "notes_on_the_results": {"notes": ["The fit is too poor for any of the figures below to be given as a value. Such a misfit comes from couplings of more than two spins, from orbitals that are filled differently in different orders, or from longer couplings than could be fitted.", "They are fitted to E = −Σ J e·e over pairs of unit vectors, so a positive J favours parallel spins. There are 7 couplings, out to 7.0 Å, which take in those of longer bonds. Of the couplings, 4 are too small to tell from none, and taken as none. The fit misses the energies by 2.6 meV per spin, where those energies span 37 meV per spin. The spins are Co 4.0 μB, by the orders' net moments.", "The chief couplings in meV, each with the first atom's number of such neighbours: Co–Co +12.7 (1 at 3.18 Å), +17.0 (1 at 3.45 Å), −1.8 (2 at 6.18 Å).", "All of one atom's couplings add up to: Co +26.1 meV.", "In the model this order is stable against every small turn, so no spiral, canting or other order lies lower.", "In a classical Monte Carlo (UppASD) it orders at 2.5 K, against 101 K in mean field. Its couplings of over a twentieth of the strongest join the spins only into chains. The Monte Carlo's figure then rests on what little holds the order together, and on the shape of the sample that was simulated, so it isn't given as a value. Whether and where the real crystal orders would also depend on quantum fluctuations and on the anisotropy, which is left out. The Curie–Weiss temperature is +101 K for these classical spins.", "Magnons, by UppASD's linear spin-wave theory without anisotropy: their band is 30 meV wide, and a softer mode lies below the long waves, so no speed is given for them."]}, "run_times": {"this_property": ["r²SCAN+U+rVV10 single point, 17 runs (spin-polarised): from 15 s (20 atoms, 24 k-points) to 79 s (40 atoms, 12 k-points) on 16 vCPUs, summing to 8.5 min.", "UppASD, classical Heisenberg Monte Carlo temperature scan with the model's ground state and spin waves (8 spins and 16 couplings per cell, supercells of some thousands of spins): 43 s on 16 vCPUs (AMD EPYC).", "Together these used 2.5 vCPU-hours."]}}